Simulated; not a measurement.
{"formula": "Lu4Hf3O12", "space_group": "P-1", "property": "spin–orbit splittings at the band edges", "method": {"name": "r²SCAN with spin–orbit coupling", "program": "dft", "known_error": "In our tests on 11 semiconductors with no atom heavier than tellurium, r²SCAN's split-off energies were typically 5% under the measured ones (in Carrier and Wei, arXiv:cond-mat/0403409), while its gaps are usually too narrow, and its spin splittings have had only one test against measurement (Sakano et al., arXiv:1205.3005)."}, "notes": ["The bands, and so the gap, were made self-consistent with spin–orbit coupling, with no atom moved.", "The crystal has an inversion, which with time reversal keeps every level twofold, so no band's spins are split.", "r²SCAN puts lutetium's filled 4f level too high, so it may form the valence top here or mix into it, where a real crystal's doesn't.", "The remaining notes are on the crystal's structure and ground state.", "The gap in r²SCAN is typically 20 to 30% too narrow, by our tests.", "With spin–orbit coupling a gap in r²SCAN is usually too narrow, so it needn't be nearer the real one than the gap without."], "structure": {"cell": {"a": 6.237, "b": 6.259, "c": 6.438, "alpha": 99.86, "beta": 98.75, "gamma": 99.48}, "sites": [["Lu", "2i", 0.3063, 0.1349, 0.6112], ["Lu", "2i", 0.3882, 0.6986, 0.8662], ["Hf", "1a", 0, 0, 0], ["Hf", "2i", 0.1509, 0.6039, 0.3291], ["O", "2i", 0.0284, 0.6771, 0.8864], ["O", "2i", 0.0822, 0.9185, 0.3075], ["O", "2i", 0.1721, 0.4267, 0.5736], ["O", "2i", 0.3157, 0.0699, 0.941], ["O", "2i", 0.4142, 0.5812, 0.1787], ["O", "2i", 0.4149, 0.8116, 0.5681]], "relaxed_in": "r²SCAN", "starting_structure": "a guess, made by putting other elements into another crystal's structure, and relaxing or resizing it with learned potentials"}, "values": {"r²SCAN_gap_without_the_coupling_eV": 5.04, "r²SCAN_gap_with_the_coupling_eV": 4.89, "valence_top_at": "Γ", "conduction_bottom_at": "Γ", "valence_spin_splitting_meV": 0, "valence_spin_splitting_coefficient_α_eV_Å": 0, "conduction_spin_splitting_meV": 0, "conduction_spin_splitting_coefficient_α_eV_Å": 0}, "ground_state": {"method": "r²SCAN", "program": "dft", "energy_above_hull_meV_per_atom": 0, "magnetic_order": "none"}, "notes_on_the_results": {"notes": ["Without the coupling, neither edge is a threefold level that lies clear of the other bands, so no split-off energy is given."]}, "run_times": {"this_property": ["r²SCAN+SOC single point with band energies (19 atoms, 48 k-points, with a search for the band edges over many further k-points): 25 s on 16 vCPUs (AMD EPYC)."]}}